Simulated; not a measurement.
{"formula": "HfOS", "space_group": "P2_13", "property": "second-order optical susceptibility", "method": {"name": "r²SCAN perturbation theory to third order, for the electrons at low frequency with the ions held", "program": "The DFT code, with our own scripts for the figures over directions", "known_error": "In our tests on 17 crystals with gaps over 1.5 eV in r²SCAN, a main entry was typically 15% from the one measured with infrared light and at worst 3 times it, in NaNO₂, and small entries were far rougher."}, "notes": ["The response has local fields but no excitons, and keeps r²SCAN's own gap, which is about 3.4 eV on its k-mesh, though a mesh can miss the band edges.", "d is half of χ⁽²⁾, in Voigt's notation with x, y and z along a, b and c. Symmetry, and Kleinman's at low frequency, gives the entries that aren't listed, and all change sign in the inverted crystal.", "A powder's d is Kurtz and Perry's root mean square over orientations, which ignores phase matching. The largest d is a size, without its sign.", "Miller's ratio is the powder's d over the cube of the mean linear susceptibility.", "A direction in square brackets is a lattice vector's.", "The values leave out spin–orbit coupling.", "The remaining notes are on the crystal's structure and ground state.", "The gap in r²SCAN is typically 20 to 30% too narrow, by our tests.", "With spin–orbit coupling a gap in r²SCAN is usually too narrow, so it needn't be nearer the real one than the gap without."], "caution": "The crystal's structure or ground state is in some doubt; see the notes after the results.", "structure": {"cell": {"a": 5.681}, "sites": [["Hf", "4a", 0.32, 0.32, 0.32], ["O", "4a", 0.9048, 0.9048, 0.9048], ["S", "4a", 0.5812, 0.5812, 0.5812]], "relaxed_in": "r²SCAN", "starting_structure": "a calculated one from the Materials Project"}, "values": {"powder_d_pm_per_V": 13.9, "largest_d_with_pump_and_harmonic_polarised_alike_pm_per_V": 19.0, "light_polarised_for_that_d": "along [111]", "d_pm_per_V": {"d14": 16.5}, "refractive_index": 2.554, "miller_ratio_pm_per_V": 0.083}, "ground_state": {"method": "r²SCAN", "program": "dft", "energy_above_hull_meV_per_atom": 0, "magnetic_order": "none"}, "notes_on_the_results": {"notes": ["The remaining notes are on the crystal's structure and ground state.", "Learned potentials relaxed some other structures of this formula and put them higher, and DFT didn't calculate them, so one may still be lower."]}, "run_times": {"this_property": ["r²SCAN DFPT Raman tensors and χ⁽²⁾ with their ground state (12 atoms, 3×3×3 k-mesh, further k-points of its own for the field's response): 23 s on 16 vCPUs (AMD EPYC)."]}}